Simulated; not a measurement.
{"formula": "LiBeAs", "space_group": "P4/nmm", "property": "infrared spectrum", "method": {"name": "r²SCAN, from the harmonic vibrations at Γ and the Born charges", "program": "dft", "known_error": "In our tests of r²SCAN on 200 measured infrared and Raman lines of 41 crystals, half of the frequencies were within 1.6% and nine in ten within 7%, soft ones worst, but no intensity was compared with a measurement."}, "notes": ["By symmetry, the optical modes are 2A1g + B1g + 3Eg, seen in Raman spectra alone; and 2A2u + 2Eu, seen in infrared spectra alone.", "Only a few kinds of bond are examined in naming a mode's motion, so it may also stretch others.", "The lines are at their harmonic, transverse frequencies. Stability away from Γ wasn't calculated. Intensities are areas, averaged over directions and for a mole of the formula as it's written. A relative one has the largest as 100, and is null where symmetry forbids the line. Brackets give the direction of the field that is absorbed. Only the main shares of the kinetic energy are given.", "The remaining notes are on the crystal's structure and ground state.", "The gap in r²SCAN is typically 20 to 30% too narrow, by our tests."], "caution": "The crystal's structure or ground state is in some doubt; see the notes after the results.", "values": {"infrared_active_lines": 4, "strongest_line_cm-1": 369, "its_intensity_km_per_mol": 736, "total_intensity_km_per_mol": 1462, "highest_polar_longitudinal_frequency_cm-1": 570, "lines": [{"frequency_cm-1": 123, "symmetry": "Eg", "relative_intensity": null, "raman_active": true, "kinetic_energy": "As 89%"}, {"frequency_cm-1": 206, "symmetry": "A1g", "relative_intensity": null, "raman_active": true, "kinetic_energy": "As 96%"}, {"frequency_cm-1": 215, "symmetry": "Eu (⊥ c)", "relative_intensity": 54, "raman_active": false, "kinetic_energy": "Li 92%"}, {"frequency_cm-1": 250, "symmetry": "Eg", "relative_intensity": null, "raman_active": true, "kinetic_energy": "Li 92%"}, {"frequency_cm-1": 282, "symmetry": "A2u (∥ c)", "relative_intensity": 44, "raman_active": false, "kinetic_energy": "Li 88%"}, {"frequency_cm-1": 324, "symmetry": "A1g", "relative_intensity": null, "raman_active": true, "kinetic_energy": "Li 96%"}, {"frequency_cm-1": 369, "symmetry": "Eu (⊥ c)", "relative_intensity": 100, "raman_active": false, "kinetic_energy": "Be 88%", "motion": "stretches Be–As"}, {"frequency_cm-1": 422, "symmetry": "B1g", "relative_intensity": null, "raman_active": true, "kinetic_energy": "Be 100%", "motion": "stretches Be–As"}, {"frequency_cm-1": 425, "symmetry": "Eg", "relative_intensity": null, "raman_active": true, "kinetic_energy": "Be 96%", "motion": "stretches Be–As"}, {"frequency_cm-1": 570, "symmetry": "A2u (∥ c)", "relative_intensity": 0, "raman_active": false, "kinetic_energy": "Be 89%", "motion": "stretches Be–As"}]}, "structure": {"origin_choice": 2, "cell": {"a": 3.738, "c": 6.193}, "sites": [["Li", "2c", 0.25, 0.25, 0.3494], ["Be", "2a", 0.75, 0.25, 0], ["As", "2c", 0.25, 0.25, 0.7776]], "relaxed_in": "r²SCAN", "starting_structure": "a measured one from the Crystallography Open Database"}, "ground_state": {"method": "r²SCAN", "program": "dft", "energy_above_hull_meV_per_atom": 0, "magnetic_order": "none"}, "notes_on_the_results": {"notes": ["The Born charges, as means over directions and each element's atoms, are 1.28 for Li, 1.16 for Be and −2.44 for As. A line's dipole needn't follow from the mean Born charges, since their principal values run from 0.40 to 1.54 for Be and from −2.76 to −1.78 for As.", "The remaining notes are on the crystal's structure and ground state.", "Learned potentials relaxed some other structures of this formula and put them higher, and DFT didn't calculate them, so one may still be lower."]}, "run_times": {"this_property": ["r²SCAN DFPT Γ-point phonons, permittivity and Born charges with their ground state (6 atoms, 150 k-points, 600-point k-mesh for the density and further k-points of its own for the field's response): 45 s on 4 vCPUs (AMD EPYC)."]}}